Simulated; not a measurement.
{"formula": "C10H7F3N2O2S", "space_group": "P-1", "property": "band gap", "method": {"name": "HSE06, without phonons or spin–orbit coupling, but for the values that name the coupling", "program": "dft", "known_error": ""}, "notes": ["Coordinates of k are in the reciprocal axes of the conventional cell."], "values": {"band_gap_eV": 3.61, "gap_type": "direct", "valence_top_at": "zone-boundary point k = (0, 0.5, −0.5)", "conduction_bottom_at": "zone-boundary point k = (0, 0.5, −0.5)", "least_direct_gap_eV": 3.61, "band_gap_with_spin_orbit_eV": 3.61}, "structure": {"cell": {"a": 6.586, "b": 8.859, "c": 10.128, "alpha": 108.26, "beta": 98.21, "gamma": 109.9}, "sites": [["C", "2i", 0.0226, 0.3146, 0.08], ["C", "2i", 0.1965, 0.9251, 0.389], ["C", "2i", 0.2278, 0.0528, 0.3349], ["C", "2i", 0.2386, 0.847, 0.5995], ["C", "2i", 0.2502, 0.9722, 0.5406], ["C", "2i", 0.3113, 0.2294, 0.4288], ["C", "2i", 0.3295, 0.1504, 0.6357], ["C", "2i", 0.3594, 0.278, 0.5765], ["C", "2i", 0.3628, 0.0628, 0.837], ["C", "2i", 0.3786, 0.1901, 0.7862], ["H", "2i", 0.1317, 0.7889, 0.3178], ["H", "2i", 0.19, 0.0187, 0.2192], ["H", "2i", 0.1903, 0.7112, 0.5331], ["H", "2i", 0.3347, 0.3275, 0.3832], ["H", "2i", 0.4065, 0.085, 0.9506], ["H", "2i", 0.4194, 0.413, 0.6492], ["H", "2i", 0.4315, 0.3224, 0.8626], ["O", "2i", 0.059, 0.454, 0.3521], ["O", "2i", 0.1952, 0.4984, 0.8232], ["N", "2i", 0.2979, 0.8935, 0.7427], ["N", "2i", 0.3317, 0.7807, 0.8052], ["S", "2i", 0.117, 0.6138, 0.7808], ["F", "2i", 0.0518, 0.1726, 0.0834], ["F", "2i", 0.1031, 0.7267, 0.052], ["F", "2i", 0.224, 0.4386, 0.1035]], "relaxed_in": "r²SCAN+rVV10", "starting_structure": "a measured one from the Crystallography Open Database"}, "ground_state": {"method": "r²SCAN+rVV10", "program": "dft", "energy_above_hull_meV_per_atom": 361, "band_gap_eV": 2.9, "magnetic_order": "none"}, "notes_on_the_results": {"notes": ["The conduction bands are as low at the zone-boundary point k = (0, 0, 0.5), to within 0.01 eV.", "Spin–orbit coupling doesn't change the gap in r²SCAN on this structure, and so is taken not to change HSE06's."]}, "run_times": {"this_property": ["HSE06 single point with band energies (50 atoms, 24 k-points, bands at 4 k-points): 16 s on 32 vCPUs (AMD EPYC).", "r²SCAN single point, 2 runs (50 atoms): 6 s (24 k-points) and 18 s (80 k-points) on 16 vCPUs (AMD EPYC).", "r²SCAN single point with band energies, 2 runs (50 atoms, 24 k-points): 11 s (bands at 30 k-points) and 28 s (bands at 90 k-points) on 16 vCPUs.", "r²SCAN+SOC single point with band energies (50 atoms, 24 k-points, with a search for the band edges over many further k-points): 23 s on 16 vCPUs (AMD EPYC).", "Together these used 31 vCPU-minutes.", "Of these, the runs added for a study of the band edges with spin–orbit coupling (methods run: r²SCAN, r²SCAN+SOC) used 23 vCPU-minutes.", "A calculation may also rest on runs that weren't added for it."]}}